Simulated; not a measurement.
{"formula": "Sn3GeO8", "space_group": "Immm", "property": "point defect", "of": {"defect": "interstitial H"}, "method": {"name": "DD-RSH-CAM supercell at one k-point, with the atoms relaxed from where r²SCAN left them after a search in PBEsol, and corrected for its size, with r²SCAN's changes of energy in a larger supercell of 252 atoms", "program": "VASP 6.6.1, with our DFT code for the band gap and the permittivities, and pydefect 0.10.1 for the correction", "known_error": "Hydrogen's levels were 0.13 eV from measured ones on average in eight semiconductors; those tests had no larger supercell and no relaxation in the hybrid."}, "notes": ["Charges from +1 to −1 were calculated, in a supercell of 96 atoms whose images lie 11.2 Å apart. There, at one mean-value k-point, away from Γ, VASP relaxed 15 defect structures with PBEsol, and then, with r²SCAN, the best at each charge that the defect held. A relaxation stops, often at its first step in the second functional, once it is predicted to gain under 4 meV more in the first or 8 meV in the second, and that gain is counted. One that runs out of steps may have up to 50 meV left. The size correction (after Kumagai and Oba) uses a static permittivity of 10.2 to 13.8 by axis.", "Only its likeliest places were calculated, so a lower one may have been missed. Only the nearest neighbours are listed, so longer bonds may be left out.", "The remaining notes are on the crystal's structure and ground state.", "The gap of an oxide of Zn, Cd, In or tetravalent Sn in r²SCAN is often half the real one."], "caution": "Some of these results are doubtful; see the notes after them.", "structure": {"cell": {"a": 6.239, "b": 6.609, "c": 6.627}, "sites": [["Sn", "2a", 0, 0, 0], ["Sn", "4f", 0.2494, 0.5, 0], ["Ge", "2b", 0, 0.5, 0.5], ["O", "4g", 0, 0.3028, 0], ["O", "4h", 0, 0.2028, 0.5], ["O", "8m", 0.2675, 0, 0.1874]], "relaxed_in": "r²SCAN", "starting_structure": "an ordered model of a disordered alloy, made by putting other elements into a structure from the Materials Project or the Crystallography Open Database and relaxing it with the learned potential PET-OMat"}, "values": {"host_band_gap_eV": 4.2, "stable_charges": [1, 0], "transition_levels": [{"charges": "+1/0", "above_valence_band_eV": 4.18, "below_conduction_band_eV": 0.02, "kind": "shallow donor"}]}, "ground_state": {"method": "r²SCAN", "program": "our DFT code", "energy_above_hull_meV_per_atom": 35, "magnetic_order": "none"}, "notes_on_the_results": {"notes": ["VASP then relaxed the perfect cell and three of the defect's structures in DD-RSH-CAM, on the same lattice. The perfect cell's atoms moved by up to 0.01 Å, which gained 0.05 eV, and the defect's structures were given the same moves beforehand. The valence-band top is the perfect cell's highest level, moved by r²SCAN's step from its k-point to the true top. The gap of 4.20 eV is DD-RSH-CAM's by our DFT code on r²SCAN's structure, plus the 0.04 eV by which relaxing widened it at the cell's k-point. These values leave out spin–orbit coupling, which hardly changes the ground state's gap. DD-RSH-CAM's share of exact exchange falls from 100% at short range to 24% at long range, which is the inverse of the crystal's electronic permittivity, and is half way between at 0.3 Å.", "With r²SCAN, VASP also relaxed the states that are stable or nearly so in a larger supercell, of 252 atoms whose images lie 14.6 Å apart, and corrected them likewise. That changed their energies by +0.01 eV at +1. DD-RSH-CAM wasn't run in that cell, and its energies at those charges are given the same changes.", "As the Fermi level rises through the gap, the defect's charge goes from +1 to 0. (+1/0) is shallow: no deeper state of its electron was found, and a hydrogen-like model with a calculated band mass of 0.23 free-electron masses binds it by roughly 0.02 eV. No negative state was found to be stable in the gap.", "Counting from the valence-band top, the study from r²SCAN's energies, in HSE06's gap of 2.9 eV, has (+1/0) shallow, about 0.02 eV from the conduction-band bottom by a hydrogen-like model.", "At a charge of +1, it has 1 O at 0.96 Å.", "In DD-RSH-CAM some of the charge is in a band at a charge of 0, so that state is left out.", "The defect's own relaxation in DD-RSH-CAM gained 0.03 eV at +1 and 0.05 eV at −1.", "From H₂ gas at 1000 K and 1 bar, whatever else that would form, H⁺ costs −3.10 eV with the Fermi level at the valence-band top.", "These further numbers aren't settled. A state at a charge of 0 isn't counted, since some of the charge is in a band. If it is counted, then by DD-RSH-CAM's own states, at +1, 0 and −1, (+1/0) lies 0.48 eV inside the conduction band. The energy of so spread an electron depends on the cell. At its one k-point, the perfect crystal's lowest empty level lies 1.08 eV above the conduction-band bottom, and the electron gains up to 0.41 eV by exchange with itself.", "A shallow level's depth isn't the hybrid's own, since the model takes its mass and permittivity from the study in r²SCAN. In our tests on nine oxides of Zn, Cd or main-group metals, DD-RSH-CAM's gap was always wider than the measured one, by 0.7 eV on average. So this gap may be too wide, and levels may lie nearer one edge or both than is given."]}, "run_times": {"this_property": ["Our DFT code, r²SCAN DFPT permittivity and Born charges with their ground state (12 atoms, 108 k-points, further k-points of its own for the field's response): 31 s on 16 vCPUs (AMD EPYC).", "Our DFT code, RPA@r²SCAN dielectric matrix at one q-point with its ground state (12 atoms, 4 k-points, 1,226 empty bands, 150 eV screening cutoff): 13 s on 16 vCPUs (AMD EPYC).", "Our DFT code, DD-RSH-CAM single point (12 atoms, 4×4×4 k-mesh): 23 s on 16 vCPUs (AMD EPYC).", "Our DFT code, r²SCAN single point (12 atoms, 4×4×4 k-mesh): 4 s on 4 vCPUs (AMD EPYC).", "Our DFT code, HSE06 single point (12 atoms, 4×4×4 k-mesh): 16 s on 16 vCPUs (AMD EPYC).", "Our DFT code, r²SCAN single point with band energies (12 atoms, 5×5×5 k-mesh, bands at 4 k-points): 7 s on 4 vCPUs (AMD EPYC).", "Our DFT code, r²SCAN DFPT Γ-point phonons, permittivity and Born charges with their ground state (12 atoms, 108 k-points, further k-points of its own for the field's response): 29 s on 16 vCPUs (AMD EPYC).", "pydefect, finite-size charge corrections, 20 runs: 2 to 4 s each on 4 vCPUs, summing to 42 s.", "Its runs, timed or not, include those on the perfect crystal, and the semilocal search for the defect's structures."]}}